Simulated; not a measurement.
{"formula": "Ca2Pt3Sb", "space_group": "R-3m", "property": "Mössbauer parameters", "of": {"nucleus": "121Sb"}, "method": {"name": "r²SCAN", "program": "dft", "known_error": "In our tests its isomer shifts missed 16 measured ones by 0.5 mm/s on average, and its quadrupole couplings missed 83 measured ones of various elements, three of them Sb's, by 10% in the median."}, "notes": ["The parameters are for atoms at rest. Velocities are for the γ ray of 37.13 keV. The coupling is eQVzz, for the ground level's tabulated quadrupole moment Q of −543 mb (Stone, IAEA, INDC(NDS)-0833, 2021).", "The isomer shift is against InSb, from the density at the nucleus by a straight line that is fitted to the measured shifts of 16 sites. In our tests that line put InSb itself at +0.47 mm/s, and not at zero. How well it ranks similar crystals hasn't been tested.", "Spin–orbit coupling is left out, which can move the gradients at and beside Pt and Sb. In our tests it moved some heavy elements' by next to nothing, and Bi's in Bi₂Se₃ by over half."], "structure": {"cell": {"a": 5.631, "c": 13.038}, "sites": [["Ca", "6c", 0, 0, 0.377], ["Pt", "9d", 0.5, 0, 0.5], ["Sb", "3a", 0, 0, 0]], "relaxed_in": "r²SCAN", "starting_structure": "a calculated one from the Alexandria database"}, "values": {"sites": {"Sb": {"isomer_shift_mm_per_s": 2.2, "quadrupole_coupling_mm_per_s": -4.62, "Vzz_1e21_V_per_m2": 10.5, "asymmetry": 0, "Vzz_axis": "along c"}}}, "ground_state": {"method": "r²SCAN", "program": "dft", "energy_above_hull_meV_per_atom": 81, "magnetic_order": "none"}, "notes_on_the_results": {"notes": ["By Löwdin's projections, Sb's valence shell holds 1.53 s and 3.53 p electrons, of which the p orbital along the axis of Vzz holds 1.08 electrons, and the two across it 1.22 each on average. These counts move charge from anions to cations, so they compare only between sites with like neighbours, and to about 0.03 electron. In our tests an imbalance of under 0.2 electron followed the gradient poorly. In a few test crystals an s electron was worth about −19 mm/s of shift, and a p electron +1."]}, "run_times": {"this_property": ["r²SCAN single point with electric field gradients (6 atoms, 15×15×15 k-mesh): 13 s on 16 vCPUs (AMD EPYC).", "r²SCAN single point with electric field gradients (6 atoms, 12×12×12 k-mesh): 25 s on 4 vCPUs (Intel Xeon).", "r²SCAN single point (6 atoms, 9×9×9 k-mesh): 23 s on 4 vCPUs (Intel Xeon).", "Together these used 6.7 vCPU-minutes."]}}